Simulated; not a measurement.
{"formula": "GdNi2As2", "space_group": "I4/mmm", "property": "magnetic ground state among collinear orders", "method": {"name": "r²SCAN", "program": "dft", "known_error": "On compounds whose moments are Gd's in our tests, it told rightly whether a magnet has a net moment or is an antiferromagnet in 74 of 88, and gave a net moment to 14 of the 68 antiferromagnets. Its competing phases and elements may have used one too. Put on one zero, their energies agreed within 0.13 meV per atom in nine of ten, but about one magnetic run in fifty ended in another state."}, "notes": ["The moments are spins alone, and a site's is that within a sphere whose radius is about 0.4 of its atom's shortest bond.", "A real form can lie above another if it is made at high pressure or temperature. DFT can also misrank two forms, as r²SCAN puts rutile above anatase, and hcp Co above bcc.", "r²SCAN can choose the wrong magnetic order in a metal."], "caution": "Some of these results are doubtful; see the notes after them.", "structure": {"cell": {"a": 4.035, "c": 9.872}, "sites": [["Gd", "2a", 0, 0, 0], ["Ni", "4d", 0, 0.5, 0.25], ["As", "4e", 0, 0, 0.3694]], "relaxed_in": "r²SCAN", "starting_structure": "a calculated one from the Materials Project"}, "values": {"magnetic_order": "antiferromagnetic", "kind_of_order_is_decided_in_this_method": true, "net_moment_μB_per_formula_unit": 0.0, "site_moments_μB": {"Gd": [7.07, -7.07]}, "list_of_orders": [{"order": "the ground state's order (spins opposed in half of the Gd–Gd pairs at 4.03 Å and 2/3 at 5.71 Å)", "energy_meV_per_magnetic_atom": -5.2}, {"order": "spins opposed in none of the Gd–Gd pairs at 4.03 Å and 2/3 at 5.71 Å", "energy_meV_per_magnetic_atom": -2.9}, {"order": "spins opposed in all of the Gd–Gd pairs at 4.03 Å and 1/3 at 5.71 Å", "energy_meV_per_magnetic_atom": -0.1}, {"order": "parallel spins", "energy_meV_per_magnetic_atom": 0}]}, "ground_state": {"method": "r²SCAN", "program": "dft", "energy_above_hull_meV_per_atom": 44}, "notes_on_the_results": {"notes": ["By their coarse meshes of k-points, the list's energies can be several meV off.", "Another structure of this formula, one built by analogy with a form of SmNi₂As₂, in space group P4/nmm, lies 24 meV per atom below the crystal.", "Spins are opposed in half of the Gd–Gd pairs at 4.03 Å and in 2/3 at 5.70 Å. The spins form alternating (101) layers, 3.7 Å apart.", "This is the lowest state found from four collinear starts. The list's distances and energies, per Gd, are from rougher runs with fewer k-points, on the structure relaxed from parallel spins. With the two compared states relaxed and with the full k-points, this state lies 5.7 meV per Gd below parallel spins."]}}